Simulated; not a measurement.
{"series": "The residual resistivity of TaSi2 (C40) with Si on sites of Ta", "what_changes": "their number", "about": "These values are gathered from the members' own records, and the series may have further members that aren't given here. A pair of members is compared in the methods that have both. The methods disagree on it if two put it in opposite orders, each by more than any stated margin, and it's otherwise too close to tell if one is within that margin. Signs are counted likewise. A percentage is null where the mean size is within the margin. Agreement between methods doesn't show that they're right.", "quantities": [{"quantity": "the residual resistivity, in µΩ·cm", "methods_and_checks": ["The Kubo–Greenwood formula on plane-wave DFT in VASP, with our own extrapolation from an added scattering rate η to none, in three random supercells of about 200 sites, with their atoms at rest after relaxations by a learned potential and then PBEsol. The cells' scatter leaves a value unsure by several per cent or more, in all the methods alike, so close members' order is unsure. We didn't calculate whether a crystal would hold so much disorder. We compared about 680 of our results with about 3 defects for each 100 sites, in PBEsol, with the dilute limit by another method and program, which they needn't match exactly. In hosts with ample carriers, about 530 defects with no spin gave a median of 0.99 times that limit, with four fifths between 0.78 and 1.22 times, and all between 0.3 and 2.5. Another 70 weak scatterers, whose limit is under 5 µΩ·cm, gave 0.8 to 2.3 times, and 34 that were run with spin 0.2 to 1.9. In semimetals and other hosts with few carriers, 46 gave 0.1 to 3.3 times. That leaves out the cases that we call unresolved and ten whose guests lay in another place, and no larger amount was compared. The functionals share these errors, so their spread is no bound on them. This method narrowly passed its lab check on crystals. r²SCAN (or PBEsol, for three with moments) was off by a factor of 1.32 on average, where our limit for passing is 1.35, against the measured residual resistivities of 21 crystals with 2 to 26% of vacancies or solutes. It gave 0.6 to 1.3 times the measured value, but 3.5 times for one nitride whose perfect crystal is unstable. It put in the right order all ten pairs that differ only in amount, and whose measured values differ by over 20%. None had interstitials or exchanged atoms, and none was of NiAl, TiN, Ru, Mo, Rh or Ir."], "members": [{"member": "3.2 for each 100 of all its sites, which is 10% of its Ta sites", "note": "In the relaxation up to 3 of a cell's atoms on sites moved by over 0.6 Å, so many of its defects may have changed their form, and the name says only how they began.", "r²SCAN": 153.0, "PBEsol": 145.0, "LDA": 146.0}, {"member": "5.8 for each 100 of all its sites, which is 17% of its Ta sites", "note": "In the relaxation up to 8 of a cell's atoms on sites moved by over 0.6 Å, so many of its defects may have changed their form, and the name says only how they began.", "r²SCAN": 170.0, "PBEsol": 162.0, "LDA": 163.0}, {"member": "12.2 for each 100 of all its sites, which is 37% of its Ta sites", "note": "In the relaxation up to 18% of a cell's atoms on sites moved by over 0.6 Å, so the lattice has partly rebuilt itself, and the name says only how it began.", "r²SCAN": 173.0, "PBEsol": 163.0, "LDA": 164.0}], "agreement": {"margin": 2.0, "all methods": {"on_each_member's_sign": {"agree": 3, "disagree": 0}, "on_each_pair's_order": {"agree": 2, "disagree": 0, "too_close_to_tell": 1}}, "PBEsol against r²SCAN": {"on_each_member's_sign": {"agree": 3, "disagree": 0}, "on_each_pair's_order": {"agree": 2, "disagree": 0, "too_close_to_tell": 1}, "mean_difference": -8.67, "mean_absolute_difference_as_percent_of_the_mean_size": 5.2, "mean_absolute_difference_in_changes_between_members_as_percent_of_their_mean_size": 10.0}, "LDA against r²SCAN": {"on_each_member's_sign": {"agree": 3, "disagree": 0}, "on_each_pair's_order": {"agree": 2, "disagree": 0, "too_close_to_tell": 1}, "mean_difference": -7.67, "mean_absolute_difference_as_percent_of_the_mean_size": 4.6, "mean_absolute_difference_in_changes_between_members_as_percent_of_their_mean_size": 10.0}}}]}